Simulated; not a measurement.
{"series": "Al adatoms at steps of Rh", "what_changes": "the step", "about": "These values are gathered from the members' own records, and the series may have further members that aren't given here. A pair of members is compared in the methods that have both. The methods disagree on it if two put it in opposite orders, each by more than any stated margin, and it's otherwise too close to tell if one is within that margin. Signs are counted likewise. A percentage is null where the mean size is within the margin. Agreement between methods doesn't show that they're right.", "quantities": [{"quantity": "barrier for hopping along the step's foot, in eV", "methods_and_checks": ["Plane-wave PAW in the DFT code. Sites and paths were searched on a learned potential that was corrected to each member's first method, and were converged in every semilocal one, while any hybrid's values are single points. The steps lie only four to six rows apart, and wider terraces weren't tried. That, the slab's thinness and its k-mesh can each move a small value by a large part of itself. A barrier for hopping is the highest saddle on the lowest route that was found from the adatom's lowest site to a copy of it, less that site's energy. Against 5 measured barriers along steps, r²SCAN+rVV10's median error is 35% (0.27 eV), and against 10 measured Ehrlich–Schwoebel barriers it is 0.15 eV (120% of their mean size), with 0.68 eV the worst. PBEsol's are 39% and 136%, and RPBE's 30% and 98%. Always guessing the median measured value would err by 18% and 0.05 eV (44%), so both miss our marks. It was noticed afterwards that one measured descent probably counts from a trap at the step's brink. Counted so, r²SCAN+rVV10's median error falls to 0.10 eV (85%), which still misses. Real steps have kinks, at which descent can be easier."], "members": [{"member": "a B step (with a triangular microfacet) of Rh(111)", "note": "Its own record lists a doubt.", "PBEsol": 0.329, "r²SCAN+rVV10": 0.287, "RPBE": 0.275}, {"member": "a close-packed step of Rh(100)", "note": "Its own record lists a doubt.", "PBEsol": 0.665, "r²SCAN+rVV10": 0.69, "RPBE": 0.627}, {"member": "an A step (with a square microfacet) of Rh(111)", "note": "Its own record lists a doubt.", "PBEsol": 0.604, "r²SCAN+rVV10": 0.606, "RPBE": 0.576}], "agreement": {"margin": 0.02, "all methods": {"on_each_member's_sign": {"agree": 3, "disagree": 0}, "on_each_pair's_order": {"agree": 3, "disagree": 0}}, "r²SCAN+rVV10 against PBEsol": {"on_each_member's_sign": {"agree": 3, "disagree": 0}, "on_each_pair's_order": {"agree": 3, "disagree": 0}, "mean_difference": -0.005, "mean_absolute_difference_as_percent_of_the_mean_size": 4.3, "mean_absolute_difference_in_changes_between_members_as_percent_of_their_mean_size": 19.9}, "RPBE against PBEsol": {"on_each_member's_sign": {"agree": 3, "disagree": 0}, "on_each_pair's_order": {"agree": 3, "disagree": 0}, "mean_difference": -0.04, "mean_absolute_difference_as_percent_of_the_mean_size": 7.5, "mean_absolute_difference_in_changes_between_members_as_percent_of_their_mean_size": 7.7}}}, {"quantity": "Ehrlich–Schwoebel barrier, by a hop, in eV", "methods_and_checks": ["Plane-wave PAW in the DFT code. Sites and paths were searched on a learned potential that was corrected to each member's first method, and were converged in every semilocal one, while any hybrid's values are single points. The steps lie only four to six rows apart, and wider terraces weren't tried. That, the slab's thinness and its k-mesh can each move a small value by a large part of itself. An Ehrlich–Schwoebel barrier is the descent's saddle less that of the terrace's hop. Against 5 measured barriers along steps, r²SCAN+rVV10's median error is 35% (0.27 eV), and against 10 measured Ehrlich–Schwoebel barriers it is 0.15 eV (120% of their mean size), with 0.68 eV the worst. PBEsol's are 39% and 136%, and RPBE's 30% and 98%. Always guessing the median measured value would err by 18% and 0.05 eV (44%), so both miss our marks. It was noticed afterwards that one measured descent probably counts from a trap at the step's brink. Counted so, r²SCAN+rVV10's median error falls to 0.10 eV (85%), which still misses. Real steps have kinks, at which descent can be easier."], "members": [{"member": "a B step (with a triangular microfacet) of Rh(111)", "note": "Its own record lists a doubt.", "PBEsol": 0.473, "r²SCAN+rVV10": 0.471, "RPBE": 0.405}, {"member": "a close-packed step of Rh(100)", "note": "Its own record lists a doubt.", "PBEsol": 0.412, "r²SCAN+rVV10": 0.42, "RPBE": 0.334}, {"member": "an A step (with a square microfacet) of Rh(111)", "note": "Its own record lists a doubt.", "PBEsol": 0.421, "r²SCAN+rVV10": 0.433, "RPBE": 0.355}], "agreement": {"margin": 0.02, "all methods": {"on_each_member's_sign": {"agree": 3, "disagree": 0}, "on_each_pair's_order": {"agree": 2, "disagree": 0, "too_close_to_tell": 1}}, "r²SCAN+rVV10 against PBEsol": {"on_each_member's_sign": {"agree": 3, "disagree": 0}, "on_each_pair's_order": {"agree": 2, "disagree": 0, "too_close_to_tell": 1}, "mean_difference": 0.006, "mean_absolute_difference_as_percent_of_the_mean_size": 1.7, "mean_absolute_difference_in_changes_between_members_as_percent_of_their_mean_size": 23.0}, "RPBE against PBEsol": {"on_each_member's_sign": {"agree": 3, "disagree": 0}, "on_each_pair's_order": {"agree": 2, "disagree": 0, "too_close_to_tell": 1}, "mean_difference": -0.0707, "mean_absolute_difference_as_percent_of_the_mean_size": 16.2, "mean_absolute_difference_in_changes_between_members_as_percent_of_their_mean_size": 19.7}}}, {"quantity": "Ehrlich–Schwoebel barrier, by exchange, in eV", "methods_and_checks": ["Plane-wave PAW in the DFT code. Sites and paths were searched on a learned potential that was corrected to each member's first method, and were converged in every semilocal one, while any hybrid's values are single points. The steps lie only four to six rows apart, and wider terraces weren't tried. That, the slab's thinness and its k-mesh can each move a small value by a large part of itself. An Ehrlich–Schwoebel barrier is the descent's saddle less that of the terrace's hop. Against 5 measured barriers along steps, r²SCAN+rVV10's median error is 35% (0.27 eV), and against 10 measured Ehrlich–Schwoebel barriers it is 0.15 eV (120% of their mean size), with 0.68 eV the worst. PBEsol's are 39% and 136%, and RPBE's 30% and 98%. Always guessing the median measured value would err by 18% and 0.05 eV (44%), so both miss our marks. It was noticed afterwards that one measured descent probably counts from a trap at the step's brink. Counted so, r²SCAN+rVV10's median error falls to 0.10 eV (85%), which still misses. Real steps have kinks, at which descent can be easier."], "members": [{"member": "a B step (with a triangular microfacet) of Rh(111)", "note": "Its own record lists a doubt.", "PBEsol": 0.289, "r²SCAN+rVV10": 0.212, "RPBE": 0.207}, {"member": "a close-packed step of Rh(100)", "note": "Its own record lists a doubt.", "PBEsol": 0.269, "r²SCAN+rVV10": 0.156, "RPBE": 0.077}, {"member": "an A step (with a square microfacet) of Rh(111)", "note": "Its own record lists a doubt.", "PBEsol": 0.4, "r²SCAN+rVV10": 0.377, "RPBE": 0.279}], "agreement": {"margin": 0.02, "all methods": {"on_each_member's_sign": {"agree": 3, "disagree": 0}, "on_each_pair's_order": {"agree": 2, "disagree": 0, "too_close_to_tell": 1}}, "r²SCAN+rVV10 against PBEsol": {"on_each_member's_sign": {"agree": 3, "disagree": 0}, "on_each_pair's_order": {"agree": 2, "disagree": 0, "too_close_to_tell": 1}, "mean_difference": -0.071, "mean_absolute_difference_as_percent_of_the_mean_size": 22.2, "mean_absolute_difference_in_changes_between_members_as_percent_of_their_mean_size": 68.7}, "RPBE against PBEsol": {"on_each_member's_sign": {"agree": 3, "disagree": 0}, "on_each_pair's_order": {"agree": 2, "disagree": 0, "too_close_to_tell": 1}, "mean_difference": -0.132, "mean_absolute_difference_as_percent_of_the_mean_size": 41.2, "mean_absolute_difference_in_changes_between_members_as_percent_of_their_mean_size": 84.0}}}, {"quantity": "energy at the step's foot, from the terrace, in eV", "methods_and_checks": ["Plane-wave PAW in the DFT code. Sites and paths were searched on a learned potential that was corrected to each member's first method, and were converged in every semilocal one, while any hybrid's values are single points. The steps lie only four to six rows apart, and wider terraces weren't tried. That, the slab's thinness and its k-mesh can each move a small value by a large part of itself. It is negative where the step's foot binds the adatom more strongly than the terrace does. It wasn't checked against measurements."], "members": [{"member": "a B step (with a triangular microfacet) of Rh(111)", "note": "Its own record lists a doubt.", "PBEsol": -0.927, "r²SCAN+rVV10": -0.88, "RPBE": -0.791}, {"member": "a close-packed step of Rh(100)", "note": "Its own record lists a doubt.", "PBEsol": -0.427, "r²SCAN+rVV10": -0.411, "RPBE": -0.364}, {"member": "an A step (with a square microfacet) of Rh(111)", "note": "Its own record lists a doubt.", "PBEsol": -1.2, "r²SCAN+rVV10": -1.186, "RPBE": -1.049}], "agreement": {"margin": 0.02, "all methods": {"on_each_member's_sign": {"agree": 3, "disagree": 0}, "on_each_pair's_order": {"agree": 3, "disagree": 0}}, "r²SCAN+rVV10 against PBEsol": {"on_each_member's_sign": {"agree": 3, "disagree": 0}, "on_each_pair's_order": {"agree": 3, "disagree": 0}, "mean_difference": 0.0257, "mean_absolute_difference_as_percent_of_the_mean_size": 3.0, "mean_absolute_difference_in_changes_between_members_as_percent_of_their_mean_size": 4.3}, "RPBE against PBEsol": {"on_each_member's_sign": {"agree": 3, "disagree": 0}, "on_each_pair's_order": {"agree": 3, "disagree": 0}, "mean_difference": 0.117, "mean_absolute_difference_as_percent_of_the_mean_size": 13.7, "mean_absolute_difference_in_changes_between_members_as_percent_of_their_mean_size": 11.4}}}, {"quantity": "adsorption energy at the step's foot, in eV", "methods_and_checks": ["Plane-wave PAW in the DFT code. Sites and paths were searched on a learned potential that was corrected to each member's first method, and were converged in every semilocal one, while any hybrid's values are single points. The steps lie only four to six rows apart, and wider terraces weren't tried. That, the slab's thinness and its k-mesh can each move a small value by a large part of itself. An adsorption energy is from the clean slab and the free atom, and is negative where the atom binds. Against 26 measured adsorption energies of metal atoms, nearly all on metals, r²SCAN+rVV10's median error is 26% (0.53 eV; always guessing the measured median gives 15%), and it binds too strongly in 21. That misses our mark of 10%."], "members": [{"member": "a B step (with a triangular microfacet) of Rh(111)", "note": "Its own record lists a doubt.", "PBEsol": -5.687, "r²SCAN+rVV10": -5.645, "RPBE": -4.753}, {"member": "a close-packed step of Rh(100)", "note": "Its own record lists a doubt.", "PBEsol": -5.977, "r²SCAN+rVV10": -5.977, "RPBE": -5.046}, {"member": "an A step (with a square microfacet) of Rh(111)", "note": "Its own record lists a doubt.", "PBEsol": -5.977, "r²SCAN+rVV10": -5.962, "RPBE": -5.031}], "agreement": {"margin": 0.02, "all methods": {"on_each_member's_sign": {"agree": 3, "disagree": 0}, "on_each_pair's_order": {"agree": 2, "disagree": 0, "too_close_to_tell": 1}}, "r²SCAN+rVV10 against PBEsol": {"on_each_member's_sign": {"agree": 3, "disagree": 0}, "on_each_pair's_order": {"agree": 2, "disagree": 0, "too_close_to_tell": 1}, "mean_difference": 0.019, "mean_absolute_difference_as_percent_of_the_mean_size": 0.3, "mean_absolute_difference_in_changes_between_members_as_percent_of_their_mean_size": 14.5}, "RPBE against PBEsol": {"on_each_member's_sign": {"agree": 3, "disagree": 0}, "on_each_pair's_order": {"agree": 2, "disagree": 0, "too_close_to_tell": 1}, "mean_difference": 0.937, "mean_absolute_difference_as_percent_of_the_mean_size": 15.9, "mean_absolute_difference_in_changes_between_members_as_percent_of_their_mean_size": 5.2}}}]}